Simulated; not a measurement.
{"title": "A matched pair for the selective deposition of Ru: Ru(dmbd)(CO)₃, with Hacac as the inhibitor, on TiN(100) and on Si₃N₄", "precursor": "Ru(dmbd)(CO)₃ [tricarbonyl(2,3-dimethylbutadiene)ruthenium]", "inhibitor": "Hacac [acetylacetone (enol)]", "co-reactant": "H₂ [hydrogen]", "series": ["Selective deposition: each precursor, after Hacac [acetylacetone (enol)], on two surfaces. The first is bare TiN(100), and the second is amorphous Si₃N₄ with 4.3 NH₂ and 4.3 NH per nm²", "Selective deposition: Ru(dmbd)(CO)₃ [tricarbonyl(2,3-dimethylbutadiene)ruthenium], after each inhibitor, on two surfaces. The first is bare TiN(100), and the second is amorphous Si₃N₄ with 4.3 NH₂ and 4.3 NH per nm²"], "method": "Plane-wave PAW DFT, on periodic slabs. Learned potentials quenched any glass and proposed the poses and paths, and r²SCAN+rVV10 refined the lowest, so it gives the structures, bond lengths and charges. The other functionals' energies are single points on those structures, with hybrids only where the slab has a gap. A lower pose or path may exist, and only a few sorts of first reaction were searched. On a layer those were up to three sorts at what is left of the surface, and one attack on the inhibitor.", "known_errors": "Such calculations failed our test of whether they predict a measured selectivity. A kinetic rule, which we fixed beforehand, turned their energies into a call of growth on one surface, on the other, or with no selectivity. It was right for 22 of 50 published cases (44%), where always saying “no selectivity” is right for 25. Of the 25 selective cases it got 6 and had 3 backwards, and it called 9 of the other 25 selective. Where all the functionals agreed it was right for 19 of 38. On 24 further cases it got 11, as does that same guess. This tests the slabs, the energies and that rule together, and says nothing of any one energy's accuracy. The simpler comparisons of rates that are given here weren't tested themselves, and neither they nor the methods' agreement should be read as a forecast of whether or where a film grows. Each surface is one small, ideal patch, which is taken to stay as it is. A rate is that of the most reactive site that was found, however scarce, so a face with few such sites can seem as reactive as one with many. Steps, grain boundaries, dirt, later reactions, the precursor's decomposition in the gas and the growth of nuclei are left out, so a ratio of first steps' rates isn't a film's selectivity. This method's transition states missed our check against measurements: r²SCAN+rVV10 put 18 of 19, mostly of small molecules on silicon and metals, lower against the gas than experiments do, and was off by 0.38 eV on average (76% of their mean size, or 3.7 decades in a rate at 250 °C), and rev-vdW-DF2 by 0.30 eV (59%). A second check judged r²SCAN+rVV10's mean errors by pass marks that we fixed beforehand. Its measurements are mostly of small molecules, and its desorptions mostly of weakly bound ones, near 200 K. The 55 free-energy barriers to desorption from metals were 22% off, mostly too high, which passes, but is no better than guessing one value for all (rev-vdW-DF2 was 30% off, mostly too low, and misses). Without Au and Ag r²SCAN+rVV10's error is 32%, which would miss. The 31 on bare oxides and graphite were 18% off, which passes (rev-vdW-DF2 was 29% off, and misses). The 20 prefactors of desorption were 1.5 decades off, mostly too high, which only just passes, but is no better than guessing one value for all. The 16 free-energy barriers to a first reaction on metals were 26% off, mostly too low, which misses (rev-vdW-DF2 was 26% off, mostly too low, and misses). The 14 free-energy barriers to a layer's decomposition on metals were 51% off, mostly too high, which misses, and is no better than guessing one value for all (rev-vdW-DF2 was 50% off, and misses). The worst was four times too high, in a perfect layer that left its fragments no free site, and 3 more layers gave no value. The 10 chances that a precursor reacts at a collision were 4.2 decades off, too high in 8, which misses, and is no better than guessing one value for all (rev-vdW-DF2 was 4.0 decades off, too high in 8, and misses). About half of those references are our estimates from the dose that saturates a face, whereas the calculation is for its best site. The 12 chances that H₂ or CH₄ reacts at a collision with a metal were 1.6 decades off, too high in 12, which passes (rev-vdW-DF2 was 1.0 decades off, too high in 10, and passes). The 43 full layers' densities were 27% off, which misses. On metals the outcome was right for 42 of 43 molecules that react on heating, and 18 of 27 that leave whole, which misses. Another 5 of its slowest cases hadn't ended. No rate was checked for a precursor of Mo, Ru or Hf, on a native oxide, or for any precursor on a layer. The Si₃N₄ slab isn't in its lowest form. The values here count from the slab as it was prepared, unless they say otherwise.", "definitions": "Energies are electronic ones, in eV, with no zero-point term. A binding energy, a top and a reaction energy count from the surface and the molecule apart, and are negative where they lie lower. A reaction's top is its highest saddle, or what stands in for one, and its products may lie higher still. Its barrier is that top above the whole molecule's bound state, as it's given. No barrier was searched between that state and the gas or a path's start, so the desorption barrier is taken as the binding's size. A reaction's values are those of the site where its path was followed, and its product may lie lower at another. A table of the fastest reaction's rates takes each method's own fastest at each temperature. But on a layer each reaction's way in from the gas was followed too, and gives the top where it's the harder step. A layer's loss counts from the intact layer, with any co-reactant apart. It's that of one of the better-held molecules, so a weaker one may go sooner, and the last ones later. A method that has no value for it is given r²SCAN+rVV10's in the fates. Those and the uptakes are a freshly dosed layer's, before any co-reactant. A star marks what is bound to the surface, and ·H a molecule or ligand that has taken up a hydrogen.", "rates": {"about": "Rates are by transition-state theory, from each named method's energies on r²SCAN+rVV10's structures, with a value for each temperature. The spread is the range of the methods' logarithms. rev-vdW-DF2 and optB88-vdW are close kin, so their agreement shows little. Gases are ideal, with their translation, rigid rotation, symmetry number and spin. Calculated vibrations are r²SCAN+rVV10's harmonic ones, of the whole molecule and of the surface's light atoms that it engages. A small imaginary one counts as real, and any under 50 cm⁻¹ is raised to that. Estimated vibrations come from a rule of ours, which turns a gas's rigid motions into soft vibrations and is fitted to calculated ones, so their prefactors are only typical ones. On 919 calculated states, most of them outside that fit, it misses the free energy's thermal part by 12% on average (about 13-fold in a rate at 280 °C), and by far more with bulky ligands, so it's shifted to match a like calculated state where there is one. For a bulky precursor that is bonded or reacting on an insulator's layer, that shift instead comes from fits of ours to how tightly its structure is held, made on about 4,000 calculated states. With each face left out in turn, they miss those states' thermal part by 5% on average (about threefold in a rate at 250 °C). They're less sure in the most crowded states, and at a top that is no saddle. On a conductor's layer the same fits are used, and are less sure, since they were made on insulators. They're corrected there by half of their mean miss on the clean face, for that precursor or else for others. Every site is taken to cover 0.2 nm², to match the calculated one, to ignore its neighbours and to trap each molecule that strikes it while it's empty. Desorption follows from that by detailed balance. “At once” marks a constant over kT/h, about 10¹³ s⁻¹, where this theory fails and no spread is given. A reaction's rate is how fast an unreacted site is converted for good, if that were its only reaction. A product can fall back until its by-product leaves, or until a further step uses it up, which is assumed to take a second. Only the time that a site spends unreacted is counted, so a rate can exceed that step's. A layer's group that leaves as a molecule counts as lost only once it's in the gas. An H atom that splits off an arriving molecule on a metal is assumed not to return. The rate includes the wait for a molecule, so it can't exceed the collisions, and methods that all reach that limit may still differ on the barrier. Tunnelling, other conformers and a weakly bound molecule's free gliding are left out, so the spread isn't the whole error. These are single steps on an ideal face, and not rates of growth.", "celsius": [150, 250, 350], "pressures_Pa": {"precursor": 10, "inhibitor": 100, "co-reactant": 100}}, "surfaces": {"TiN(100)": {"is": "bare TiN(100)", "work_function_eV": {"r²SCAN+rVV10": 2.79}}, "Si₃N₄": {"is": "amorphous Si₃N₄ with 4.3 NH₂ and 4.3 NH per nm²", "note": "This is one patch of 1.2 nm² of one glass, whose sites differ from each other and from other patches'. Its top has tetrahedra that share an edge, which may be unusually reactive.", "slab's_band_edges_from_the_vacuum_eV": {"r²SCAN+rVV10": {"highest_filled": -4.53, "lowest_empty": -0.76}, "HSE06-D3(BJ)": {"highest_filled": -5.15, "lowest_empty": -0.75}}}}, "precursor_on_the_clean_surfaces": {"TiN(100)": {"cell": "1.16 nm², 104 atoms before the gas, 3×3 k-points and 540 eV", "whole_molecule": {"held_by": "3 bonds between its O and the face's Ti and 4 bonds between its C and the face's Ti", "shortest_distances_Å": {"its O to the face's Ti": 2.14, "its C to the face's Ti": 2.27}, "its_most_stretched_bond": "C–O, by 6%", "bader_charge_of_the_bound_molecule_e": -1.29, "binding_energy_eV": {"r²SCAN+rVV10": -1.79, "rev-vdW-DF2": -1.26, "optB88-vdW": -1.52, "spread": "0.53 eV (30%)"}, "vibrations": "calculated", "desorption": {"log10_prefactor_per_second_at_250_C": 20.4, "log10_rate_constant_per_second": {"r²SCAN+rVV10": [-0.4, 3.6, 6.3], "rev-vdW-DF2": [5.9, 8.7, 10.6], "optB88-vdW": [2.8, 6.2, 8.5], "spread": [6.3, 4.3]}}}, "fastest_reaction_by_r²SCAN+rVV10_at_250_C": {"equation": "Ru(dmbd)(CO)₃ → Ru(CO)₃* + dmbd*", "doubts": ["Some of these results are doubtful; see the notes after them."], "sort": "scission of its Ru–dmbd bond", "lengths_at_its_top_Å": {"Ru–C, parting": 4.35}, "bader_charge_of_the_gas's_atoms_at_its_end_e": -1.04, "vibrations": "calculated and estimated", "log10_prefactor_per_second_at_250_C": 13.1, "notes_on_the_results": {"doubts": ["A constrained structure stands in for its transition state, so its rate is rough.", "On its path the molecule comes near its periodic image, so the values include that contact."]}}, "other_reactions": [{"equation": "Ru(dmbd)(CO)₃ → RuC₉H₁₀O₃*, with new covalent bonds", "notes_on_the_results": {"doubts": ["At 250 °C its product mostly falls back."]}}, {"equation": "Ru(dmbd)(CO)₃ → Ru(dmbd)(CO)₂* + CO*", "doubts": ["Some of these results are doubtful; see the notes after them."], "notes_on_the_results": {"doubts": ["At 250 °C its product mostly falls back.", "Its reaction energy is that of a lower form of the product, to which no way was calculated."]}}]}, "Si₃N₄": {"cell": "1.16 nm², 105 atoms before the gas, 1×1 k-points and 540 eV", "doubts": ["Some of these results are doubtful; see the notes after them."], "whole_molecule": {"held_by": "no bond or hydrogen bond, going by distances", "shortest_distances_Å": {"its C to the face's H": 2.4}, "bader_charge_of_the_bound_molecule_e": -0.02, "binding_energy_eV": {"r²SCAN+rVV10": -0.78, "rev-vdW-DF2": -0.67, "optB88-vdW": -0.92, "HSE06-D3(BJ)": -0.88, "ωB97M-V": -0.84, "spread": "0.25 eV (32%)"}, "vibrations": "calculated", "desorption": {"log10_prefactor_per_second_at_250_C": 17.9, "log10_rate_constant_per_second": {"r²SCAN+rVV10": [9.8, 11.4, 12.4], "rev-vdW-DF2": [11.2, 12.5, "at once"], "optB88-vdW": [8.2, 10.1, 11.3], "HSE06-D3(BJ)": [8.6, 10.4, 11.6], "ωB97M-V": [9.1, 10.8, 11.9], "spread": [3.0, 2.4, null]}}}, "fastest_reaction_by_r²SCAN+rVV10_at_250_C": {"equation": "Ru(dmbd)(CO)₃ → Ru(dmbd)(CO)₂* + CO", "sort": "loss of its CO to the gas", "lengths_at_its_top_Å": {"Ru–C, parting": 1.86, "Ru–N, forming": 2.95}, "reaction_energy_with_the_by_product_in_the_gas_eV": {"r²SCAN+rVV10": 0.2, "rev-vdW-DF2": 0.27, "optB88-vdW": 0.02, "HSE06-D3(BJ)": 0.03, "ωB97M-V": -0.07, "spread": "0.34 eV (170%)"}, "desorption_barrier_of_the_by_product_eV": {"r²SCAN+rVV10": 0.16, "rev-vdW-DF2": 0.13, "optB88-vdW": 0.21, "HSE06-D3(BJ)": 0.18, "ωB97M-V": 0.16, "spread": "0.08 eV (50%)"}, "vibrations": "calculated", "log10_prefactor_per_second_at_250_C": 13.6}, "other_reactions": [{"equation": "Ru(dmbd)(CO)₃ → RuC₉H₁₀O₃(NH₂)*, with what it took from the face in brackets"}, {"equation": "N–H* + Ru(dmbd)(CO)₃ → N–Ru(CO)₃(dmbd·H)*", "notes_on_the_results": {"doubts": ["At 250 °C its product mostly falls back.", "A path with a saddle 0.88 eV lower was passed over, for its poorer product or its other stages."]}}], "notes_on_the_results": {"doubts": ["D3's coefficients for Ru switch near these structures, by a step of about 0.09 eV for each such atom, so HSE06-D3(BJ)'s values are less sure."]}}}, "inhibitor_on_the_clean_surfaces": {"TiN(100)": {"cell": "1.16 nm², 104 atoms before the gas, 3×3 k-points and 540 eV", "whole_molecule": {"held_by": "2 bonds between its O and the face's Ti and 1 bond between its C and the face's Ti", "shortest_distances_Å": {"its O to the face's Ti": 1.99, "its C to the face's Ti": 2.27}, "its_most_stretched_bond": "C–O, by 14%", "bader_charge_of_the_bound_molecule_e": -1.17, "binding_energy_eV": {"r²SCAN+rVV10": -2.19, "rev-vdW-DF2": -1.7, "optB88-vdW": -1.95, "spread": "0.49 eV (22%)"}, "vibrations": "calculated", "desorption": {"log10_prefactor_per_second_at_250_C": 19.9, "log10_rate_constant_per_second": {"r²SCAN+rVV10": [-0.6, 2.7], "rev-vdW-DF2": [0.3, 4.1, 6.6], "optB88-vdW": [1.8, 4.7]}}}, "fastest_reaction_by_r²SCAN+rVV10_at_250_C": {"equation": "Hacac → acac* + H*, by O–H scission, with the H going to the face's N", "doubts": ["Some of these results are doubtful; see the notes after them."], "sort": "scission of its O–H bond at the face's N", "lengths_at_its_top_Å": {"O–H, parting": 1.14, "H–N, forming": 1.37}, "bader_charge_of_the_gas's_atoms_at_its_end_e": -0.5, "vibrations": "calculated", "log10_prefactor_per_second_at_250_C": 14.4, "notes_on_the_results": {"doubts": ["By r²SCAN+rVV10 at 250 °C its H could return within a second, so its rate holds only if that H is carried off."]}}, "other_reactions": [{"equation": "Hacac → C₅H₇O₂* + H*, by C–H scission, with the H going to the face's N", "notes_on_the_results": {"doubts": ["At 250 °C its product mostly falls back."]}}]}, "Si₃N₄": {"cell": "1.16 nm², 105 atoms before the gas, 1×1 k-points and 540 eV", "whole_molecule": {"held_by": "2 hydrogen bonds between its O and the face's H", "shortest_distances_Å": {"its O to the face's H": 2.11}, "bader_charge_of_the_bound_molecule_e": 0.0, "binding_energy_eV": {"r²SCAN+rVV10": -0.72, "rev-vdW-DF2": -0.67, "optB88-vdW": -0.85, "HSE06-D3(BJ)": -0.76, "ωB97M-V": -0.76, "spread": "0.18 eV (25%)"}, "vibrations": "calculated", "desorption": {"log10_prefactor_per_second_at_250_C": 17.4, "log10_rate_constant_per_second": {"r²SCAN+rVV10": [10.2, 11.6, 12.5], "rev-vdW-DF2": [10.8, 12.0], "optB88-vdW": [8.6, 10.3, 11.4], "HSE06-D3(BJ)": [11.2, 12.2], "ωB97M-V": [9.6, 11.1]}}}, "fastest_reaction_by_r²SCAN+rVV10_at_250_C": {"equation": "NH₂* + Hacac → acac* + NH₃ (one of its paths)", "doubts": ["Its top is the highest structure on the lowest way through all that DFT's search calculated, and may be no true saddle.", "Some of these results are doubtful; see the notes after them."], "sort": "condensation of its O–H with the face's N–H group", "lengths_at_its_top_Å": {"O–H, parting": 1.83, "H–N, forming": 1.02, "Si–O, forming": 1.73}, "reaction_energy_with_the_by_product_in_the_gas_eV": {"r²SCAN+rVV10": -0.43, "rev-vdW-DF2": -0.37, "optB88-vdW": -0.56, "HSE06-D3(BJ)": -0.5, "ωB97M-V": -0.58, "spread": "0.21 eV (49%)"}, "vibrations": "calculated", "log10_prefactor_per_second_at_250_C": 11.9, "notes_on_the_results": {"doubts": ["An approximate top stands in for its transition state, so its rate is rough."]}}, "other_reactions": [{"equation": "Hacac → acac* + H*, by O–H scission, opening one of the face's Si–N bonds", "notes_on_the_results": {"doubts": ["At 250 °C its product mostly falls back."]}}, {"equation": "NH₂* + Hacac → acac* + NH₃ (one of its paths)", "r²SCAN+rVV10": {"reaction_energy_with_the_by_product_in_the_gas_eV": -0.04, "the_same_with_the_product_settled_to_a_lower_form_which_the_rates_do_not_use_eV": -0.2}}]}}, "inhibitor_layers": {"TiN(100)": {"form": "a layer of C₅H₇O₂ from Hacac, held by O–Ti bonds (Hacac → C₅H₇O₂* + ½ H₂)", "doubts": ["Some of these results are doubtful; see the notes after them."], "molecules_in_the_cell": 6, "molecules_per_nm2": 3.4, "height_Å": 5.0, "bonds_to_the_face": {"O–Ti": {"for_each_molecule": 2.0, "mean_Å": 1.98}}, "share_of_the_face_hidden_from_above": 0.95, "widest_opening_from_above_Å": 0.7, "widest_opening_with_one_missing_Å": 2.2, "energy_of_adding_the_first_eV": {"r²SCAN+rVV10": -2.22, "rev-vdW-DF2": -1.87, "optB88-vdW": -2.12, "spread": "0.35 eV (16%)"}, "loss_by_H₂": {"equation": "C₅H₇O₂* + H₂ → Hacac + H*", "note": "In r²SCAN+rVV10 its top is crossed far faster than this, and the rate is set by the escape of what leaves.", "reaction_energy_with_the_by_product_adsorbed_eV": {"r²SCAN+rVV10": 0.97, "rev-vdW-DF2": 1.17, "optB88-vdW": 1.17, "spread": "0.20 eV (21%)"}, "reaction_energy_with_the_by_product_in_the_gas_eV": {"r²SCAN+rVV10": 2.23, "rev-vdW-DF2": 1.91, "optB88-vdW": 2.25, "spread": "0.34 eV (15%)"}, "vibrations": "calculated", "log10_rate_per_molecule_per_second": {"r²SCAN+rVV10": [-16.7, -11.6, -8.1], "rev-vdW-DF2": [-9.2, -7.2], "optB88-vdW": [-16.9, -11.8, -8.3]}}, "notes_on_the_results": {"doubts": ["The program warned of the cell with 3 molecules (density in vacuum).", "The program warned of the cell with 4 molecules (density in vacuum).", "The program warned of the cell with 5 molecules (density in vacuum).", "The program warned of the cell with 7 molecules (density in vacuum).", "The program warned of the layer with a hole (density in vacuum)."]}}, "Si₃N₄": {"form": "a layer of C₅H₇O₂ from Hacac, held by O–Si bonds, in place of some of the face's NH₂ (Hacac + NH₂* → C₅H₇O₂* + NH₃)", "molecules_in_the_cell": 4, "molecules_per_nm2": 3.4, "height_Å": 4.0, "bonds_to_the_face": {"O–Si": {"for_each_molecule": 1.0, "mean_Å": 1.68}}, "hydrogen_bonds": {"the face's N–H to its O": {"for_each_molecule": 1.0, "mean_Å": 2.02}}, "share_of_the_face_hidden_from_above": 0.93, "widest_opening_from_above_Å": 1.2, "widest_opening_with_one_missing_Å": 3.9, "face's_protons_left_in_the_cell": {"N–H": 7}, "energy_of_adding_the_first_eV": {"r²SCAN+rVV10": -0.43, "rev-vdW-DF2": -0.37, "optB88-vdW": -0.56, "HSE06-D3(BJ)": -0.5, "ωB97M-V": -0.58, "spread": "0.21 eV (49%)"}, "notes_on_the_results": {"doubts": ["By r²SCAN+rVV10 this form wouldn't be taken up in 100 s at 100 Pa and then stay for a second, between 100 and 300 °C, so the layer may not form."]}}}, "precursor_on_a_full_layer": {"TiN(100)": {"not_searched": ["The clean face's reaction Ru(dmbd)(CO)₃ → RuC₉H₁₀O₃*, with new covalent bonds wasn't searched here."], "whole_molecule": {"held_by": "no bond or hydrogen bond, going by distances", "shortest_distances_Å": {"its O to an inhibitor's H": 2.58}, "height_of_its_Ru_above_the_undisturbed_layer's_highest_heavy_atom_Å": 3.7, "bader_charge_of_the_bound_molecule_e": -0.01, "binding_energy_eV": {"r²SCAN+rVV10": -0.51, "rev-vdW-DF2": -0.42, "optB88-vdW": -0.64, "spread": "0.22 eV (43%)"}, "vibrations": "estimated", "desorption": {"log10_rate_constant_per_second": {"r²SCAN+rVV10": ["at once", "at once", "at once"], "rev-vdW-DF2": ["at once", "at once", "at once"], "optB88-vdW": ["at once", "at once"]}}}}, "Si₃N₄": "It isn't given here, since this layer isn't shown to stay at any of these temperatures, by any of the methods."}, "precursor_on_a_layer_with_one_molecule_missing": {"TiN(100)": {"not_searched": ["The clean face's reaction Ru(dmbd)(CO)₃ → RuC₉H₁₀O₃*, with new covalent bonds wasn't searched here."], "whole_molecule": {"held_by": "no bond or hydrogen bond, going by distances", "shortest_distances_Å": {"its H to an inhibitor's H": 2.26}, "height_of_its_Ru_above_the_undisturbed_layer's_highest_heavy_atom_Å": 3.7, "bader_charge_of_the_bound_molecule_e": -0.01, "binding_energy_eV": {"r²SCAN+rVV10": -0.47, "rev-vdW-DF2": -0.39, "optB88-vdW": -0.6, "spread": "0.21 eV (45%)"}, "vibrations": "estimated", "desorption": {"log10_rate_constant_per_second": {"r²SCAN+rVV10": ["at once", "at once", "at once"], "rev-vdW-DF2": ["at once", "at once", "at once"], "optB88-vdW": [12.6, "at once", "at once"]}}}, "fastest_reaction_by_r²SCAN+rVV10_at_250_C": {"equation": "Ru(dmbd)(CO)₃ → Ru(dmbd)(CO)₂* + CO*", "doubts": ["Some of these results are doubtful; see the notes after them."], "sort": "scission of its Ru–CO bond", "lengths_at_its_top_Å": {"Ru–C, parting": 2.75}, "reaction_energy_eV": {"r²SCAN+rVV10": -0.34, "rev-vdW-DF2": -0.01, "optB88-vdW": -0.41, "spread": "0.40 eV (118%)"}, "vibrations": "estimated", "log10_prefactor_per_second_at_250_C": 10.6, "notes_on_the_results": {"doubts": ["By r²SCAN+rVV10 at 250 °C its product mostly falls back, so its rate rests on the assumed further step, and would be higher if that is quicker, as when its parts move apart on the metal or one of them desorbs."]}}}, "Si₃N₄": "It isn't given here, since this layer isn't shown to stay at any of these temperatures, by any of the methods."}, "comparison": {"about": "These are calculated steps on ideal slabs, and no forecast of whether or where a film grows, even where the methods agree. A rule that we built on such steps called 22 of 50 published cases of selective deposition rightly (44%), where always saying “no selectivity” gets 25. What follows comes from the same states as the rates above. The precursor's uptake is how often an empty site gains it for at least a second. Where the bound molecule stays that long, every collision is assumed to count, less any that a calculated saddle before that state turns back. Otherwise it's the collisions times the chance of its likeliest reaction that leaves its central atom there. It has a range where a product can fall back or carry that atom off, or where the whole molecule, if it ignored its neighbours, would fill most sites but leaves within a second, as the further step that uses that state up takes a second or no time. Where r²SCAN+rVV10 has a by-product leave within that second, its calculated exit is the further step, and gives no range. By our own criterion the inhibitor stays where a lone molecule takes the layer's form within 100 s at 100 Pa, and then can't return to the gas within a second. A form that loses an H to a metal, or an acidic one to a bare metallic nitride's N or a metal's adsorbed O (whose hop to the metal is assumed), stays instead unless it's over 0.2 eV uphill in free energy, with that H adsorbed or gone as H₂ at 0.1 Pa, and always where we lack the H's energy. The layer is then taken to be complete, unless heat removes one of its molecules, or takes one over the top of a scission on a metal (other than a β hydrogen's), within a second, which may only thin it, and the precursor then has no rate. Nor has it where a form that wouldn't last crosses such a top, or loses one of two fragments other than H, sooner than it returns to the gas. Otherwise, where no form stays the surface is taken to be clean, though a few molecules may still break there, and where only another form does, whose layer wasn't calculated, the precursor has no rate. A layer is full by our own cut-off on what a further molecule gains, and a missing molecule's site is as it was before the inhibitor came. Further bonds, cross-links and reactions of a molecule's leftover ligands are left out, and only a few sorts of loss were searched. A form that has given off a by-product is assumed not to return, though on a hydroxylated oxide it might, by taking a neighbouring OH's proton.", "the_inhibitor's_fate": {"TiN(100)": {"note": "These leave out its decomposition, which has no calculated rate.", "r²SCAN+rVV10": ["stays unless it decomposes", "stays unless it decomposes", "stays unless it decomposes"], "rev-vdW-DF2": ["stays unless it decomposes", "stays unless it decomposes", "stays unless it decomposes"], "optB88-vdW": ["stays unless it decomposes", "stays unless it decomposes", "stays unless it decomposes"]}, "Si₃N₄": {"r²SCAN+rVV10": ["reacts too slowly to stay", "reacts too slowly to stay", "reacts too slowly to stay"], "rev-vdW-DF2": ["reacts too slowly to stay", "reacts too slowly to stay", "reacts too slowly to stay"], "optB88-vdW": ["reacts too slowly to stay", "reacts too slowly to stay", "reacts too slowly to stay"], "HSE06-D3(BJ)": ["reacts too slowly to stay", "reacts too slowly to stay", "reacts too slowly to stay"], "ωB97M-V": ["reacts too slowly to stay", "reacts too slowly to stay", "reacts too slowly to stay"]}}, "log10_of_the_precursor's_uptake_on_TiN(100)_over_that_on_Si₃N₄": {"without the inhibitor": {"rev-vdW-DF2": ["15.7 to 17.1", "12.1 to 13.4", "9.7 to 10.9"], "optB88-vdW": [14.2, 12.3, 10.6]}}, "at_250_C": {"the inhibitor": "By r²SCAN+rVV10, on TiN(100) the inhibitor stays unless it decomposes, and on Si₃N₄ it reacts too slowly to stay. On TiN(100) the layer's form lasts only if the H that it loses is carried off. On TiN(100) no rate is given for the layer's loss by heat. On Si₃N₄ the inhibitor would react in about 10^4.3 s, so a longer dose or a slightly lower barrier would leave some of it. On Si₃N₄ the inhibitor's own barrier is rough, as its top is no saddle.", "without the inhibitor": "By r²SCAN+rVV10, on TiN(100) the precursor is taken up by reacting (Ru(dmbd)(CO)₃ → Ru(CO)₃* + dmbd*), at very roughly 10^4 s⁻¹. On TiN(100) the top is no saddle, so the rate is rough. On Si₃N₄ the precursor is taken up by reacting (Ru(dmbd)(CO)₃ → Ru(dmbd)(CO)₂* + CO), at under 10^-10 s⁻¹. Its calculated uptake is at least tenfold faster on TiN(100) by all 3 methods."}}, "run_times": {"about": "Measured hours of all the calculations that this pair draws on, most of which other records share. A card is a GPU.", "programs": ["dft", "dft", "PET-MAD-S 1.6.0", "dft-python", "simple-dftd3 1.7"], "r²SCAN+rVV10": {"core_hours": 2096.46, "card_hours": 0.53}, "rev-vdW-DF2": {"core_hours": 169.6}, "optB88-vdW": {"core_hours": 173.42}, "HSE06-D3(BJ)": {"core_hours": 1.16, "card_hours": 0.17}, "ωB97M-V": {"core_hours": 2.97, "card_hours": 0.32}, "searches, and other runs": {"core_hours": 795.48, "card_hours": 0.29}}}